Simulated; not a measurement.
{"formula": "PbMnSn2Cl8", "space_group": "P-1", "property": "band gap", "method": {"name": "HSE06, without phonons or spin–orbit coupling, but for the values that name the coupling", "program": "dft", "known_error": "In our tests on 44 magnetic insulators of 3d metals, HSE06 missed the measured gap, mostly an edge of absorption, by 0.7 eV on average, and was usually too wide."}, "notes": ["Whether the gap is direct is judged in the zone of the magnetic cell, which is twice as large as the crystal's primitive cell and folds its bands.", "Excitations within a partly filled d shell can absorb light far below this gap.", "That is with the moments along c, and is only an estimate, since a magnet's band edges may be other states in the two methods.", "The remaining notes are on the crystal's structure and ground state.", "r²SCAN+U+rVV10 can choose the wrong magnetic order, or give one to a crystal that really has none."], "caution": "The crystal's structure or ground state is in some doubt; see the notes after the results.", "values": {"band_gap_eV": 3.79, "gap_type": "indirect", "least_direct_gap_eV": 3.84, "band_gap_with_spin_orbit_eV": 3.26, "sizes_of_the_largest_moments_within_atomic_spheres_μB": {"Mn": 4.5}}, "structure": {"cell": {"a": 5.966, "b": 6.658, "c": 8.444, "alpha": 88.52, "beta": 92.37, "gamma": 89.07}, "sites": [["Pb", "1a", 0, 0, 0], ["Mn", "1b", 0, 0, 0.5], ["Sn", "2i", 0.5165, 0.48, 0.2652], ["Cl", "2i", 0.2087, 0.8161, 0.2861], ["Cl", "2i", 0.2733, 0.8978, 0.7337], ["Cl", "2i", 0.2242, 0.3137, 0.4513], ["Cl", "2i", 0.2592, 0.3585, 0.0291]], "relaxed_in": "r²SCAN+U+rVV10 (U = 1.7 eV on Mn)", "starting_structure": "a calculated one from the Alexandria database"}, "ground_state": {"method": "r²SCAN+U+rVV10", "program": "dft", "energy_above_hull_meV_per_atom": 62, "band_gap_eV": 3.24, "band_gap_with_spin_orbit_eV": 2.71, "magnetic_order": "antiferromagnetic"}, "notes_on_the_results": {"notes": ["The gap with spin–orbit coupling is HSE06's, less the 0.53 eV that the coupling takes from the gap in r²SCAN+U+rVV10 on this structure.", "The remaining notes are on the crystal's structure and ground state.", "The crystal's relaxation moved far from the starting structure."]}, "run_times": {"this_property": ["HSE06 single point with band energies (24 atoms, 8 k-points, bands at 7 k-points, spin-polarised): 95 s on 32 vCPUs (Intel Xeon)."]}}